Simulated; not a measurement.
{"material": "amorphous SiO₂/largely crystalline HfO₂ with an oxide layer of 50% Nb and 50% P", "family": "dipole layers between amorphous silica and largely crystalline hafnia", "design": {"dopant": "P", "codopant": "Nb", "share": 50}, "added_cations_1e14_per_cm2": {"Nb": 3.63, "P": 3.63}, "method": "Learned potentials made this structure. NEP89 quenched the two films, and PET-MAD relaxed them, and then, with every mass set to 25 u, melted the middle of the stack at 5000 K, held it at 3200 K for 4.5 ps, cooled it to 1400 K in 9 ps and then to 100 K, and relaxed it. r²SCAN in our DFT code at 500 eV (PAW, Γ point, dipole correction) then relaxed it for up to 12 steps, towards 0.12 eV/Å. Atoms tagged 0 stayed where the potentials put them, and those tagged 2 moved as one body. The undoped stacks' and crystalline oxides' values were calculated beforehand in our DFT code, with the same PAW files. A threshold shift is the vacuum step of a blank, which is the same stack with a layer of HfO₂, less this stack's. In trials with P alone, no chain of bonds joined the silica to the hafnia in 3 of 16 cells. The shift of such a cell is that of two separate faces with the oxide between them, and not of a bonded gate stack.", "check_against_measurements": {"summary": "This method missed its check against measured shifts twice. At first, against the stack with no layer, only three of La, Al, Y, Mg and Sc had the right sign, where four were asked. The blank was brought in after that, and Ti, Ta, Sr and three lanthanides were tried, the last with Y standing in for them in the melt. Differences between layers were then 0.32 V off (root mean square), where 0.25 was allowed and predicting no change gives 0.44. Against the blank, ten of the 11 shifts were too negative, and two of the three measured as positive weren't reproduced. The most negative shift was about twice the largest reported for it, and for the four new elements with negative measured shifts, differences were no better than predicting none. So the check supports a large change's direction, and not its size. Most measured doses are unknown, and two values are inferred from abstracts. The other elements, and the gap, thickness and energy, are unchecked.", "properties": {"threshold shift": {"bar": "missed, with differences between layers 0.32 V off, where 0.25 was allowed and predicting no change gives 0.44, and two of three measured positive shifts not reproduced", "least_change_taken_as_resolved": "0.75 V"}}}, "limits": "There is no silicon channel, gate metal or fixed charge, and the layer was put at the interface by hand. The potentials have no explicit long-range electrostatics. PET-MAD's energies favour large dipoles more than r²SCAN's do, so it probably exaggerates differences between layers. The slab's free faces can set its gap. The melt's height is fixed by an assumed volume for each oxide, which the added thickness mostly repeats.", "zero_of_the_shifts": "The blank only adds HfO₂ to HfO₂, which should shift nothing, yet its vacuum step lies 0.26 ± 0.05 V from that of the stack with no layer, for an unknown cause. So the zero of these shifts is unsure by about that much, and those from the blank were mostly more negative than the measured ones.", "cells": 125, "threshold_shift_V": {"mean": -0.368, "standard_error": 0.099}, "added_thickness_angstrom": {"mean": 3.651, "standard_error": 0.027}, "slab_gap_r2SCAN_plus_HSE06_opening_eV": {"mean": 4.009, "standard_error": 0.056}, "energy_per_cation_from_crystalline_oxide_eV": {"mean": -0.404, "standard_error": 0.031}, "single_cells_shifts_V": [-0.68, -0.82, -1.77, -1.17, -0.71, -0.53, -1.38, -1.12, -2.08, 0.62, -2.64, -1.26, -3.23, -2.22, -0.92, -0.86, -0.89, 0.79, 0.77, -1.03, -0.58, 0.13, -0.4, -0.93, -0.11, -0.22, -0.69, 0.24, -0.09, 1.24, -0.86, -0.37, 0.64, 0.04, 0.04, -1.13, 2.56, 1.08, -0.03, -1.09, -2.73, -0.88, -0.28, 0.37, -0.01, 1.05, 1.33, 0.92, -0.81, -0.13, -1.03, -1.11, 0.35, 1.33, -1.02, -1.26, -0.51, 2.36, -0.8, 0.24, 1.62, -1.03, -0.38, 0.71, -1.36, -0.96, -0.34, -0.69, -2.57, 0.39, 1.51, 1.16, -0.67, -3.16, 0.16, -1.45, -2.13, -0.34, -0.38, -0.29, -0.49, -0.58, -0.33, -3.64, -1.14, 0.15, 0.91, -0.47, -1.14, -1.19, 0.32, 1.64, 0.25, -0.31, -1.28, -0.39, -0.79, -1.46, -0.57, -0.93, -0.15, -0.31, 0.92, -1.09, 0.41, -0.94, 0.76, -0.38, 0.43, -0.86, -0.2, -0.5, 1.71, -0.05, 0.01, -0.19, 1.03, -2.4, 0.11, 1.03, -0.78, 1.68, 1.05, -0.35, -0.97], "report": "Means over 125 cells, each ± its standard error. Learned potentials melted, quenched and relaxed them, and r²SCAN relaxed their middles further.\nLeft out: 2 because the gap was under 0.2 eV; 1 because an atom of the melt reached an outer face.\nThreshold shift from the blank: −0.37 ± 0.10 V. Single cells scatter by 1.11 V, with quartiles of −0.97, −0.38 and +0.25 V.\nThat is a dipole of −0.13 ± 0.04 D for each added cation, counted positive where the hafnia's side is positive.\nFrom the stack with no layer, the shift would be −0.10 ± 0.10 V. The check against measurements didn't settle which zero is better.\nFormal ionic charges on the same atoms, with no electronic screening, would give −1.54 ± 0.35 V from the blank.\nIn 4 of the cells, HSE06 at fixed atoms moves the shift by −0.07 ± 0.02 V. That isn't included.\nNo measured shift was compared for Nb.\nNo measured shift was compared for P.\nNb: effective coordination number 4.6, with Nb–O bonds of 1.92 Å. Of its oxygens, 17% also bind Si and 52% Hf. Its depths have a standard deviation of 1.9 Å.\nP: effective coordination number 3.9, with P–O bonds of 1.54 Å. Of its oxygens, 17% also bind Si and 48% Hf. Its depths have a standard deviation of 1.8 Å.\nAgainst the stack with no layer, Si–O–Si bridges change by +0.9 ± 0.2 a cell, and oxygens on just one Si by −1.7 ± 0.3. Against the blank, whose HfO₂ itself opens about two bridges, they change by +2.9 ± 0.2 and −5.7 ± 0.3.\nThickness added to the stack with no layer: +3.65 ± 0.03 Å. The melt was held 3.48 Å taller, by an assumed 48.0 Å³ for each added cation with its oxygen, so this thickness mostly repeats an input.\nGap of the whole slab: 4.01 ± 0.06 eV, against 5.10 in the blank. It is r²SCAN's mean of 2.93 eV, plus the 1.08 eV that HSE06 adds in 4 of the cells.\nIn r²SCAN the highest filled state lies 95% on O, with 36% in the two unmelted outer layers. In r²SCAN the lowest empty state lies 61% on Nb, 33% on O, with 3% in the two unmelted outer layers. A state's shares are as our DFT code divides it among the atoms, and another division would give other shares.\nEnergy to take in a cation from Nb₂O₅ (space group 15, relaxed in r²SCAN in VASP) and P₂O₅ (space group 62, relaxed in r²SCAN in VASP): −0.40 ± 0.03 eV. It includes what the fast quench leaves in the glass.\nIn trials with P alone, no chain of bonds joined the silica to the hafnia in 3 of 16 cells. The shift of such a cell is that of two separate faces with the oxide between them, and not of a bonded gate stack.\nr²SCAN's root mean square force on the melted atoms was 0.22 eV/Å before it relaxed them. The largest force left in a cell has a median of 0.10 eV/Å, and is at most 3.23.", "run_times": ["melt and quench of 2 cells with the learned potential PET-MAD, 64 runs (172 atoms): 2,159 to 6,848 s each on 4 vCPUs (AMD EPYC, Intel Xeon).", "r²SCAN relaxation in our DFT code, 127 runs (172 atoms): 137 to 785 s each on 16 vCPUs (AMD EPYC, Intel Xeon).", "HSE06 single point in our DFT code, 4 runs (172 atoms): 536 to 922 s each on 16 vCPUs (AMD EPYC, Intel Xeon)."]}